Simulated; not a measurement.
{"formula": "BaMgSnTe3", "space_group": "P2_1/m", "property": "dielectric response", "method": {"name": "r²SCAN perturbation theory for the field, and r²SCAN+rVV10 finite displacements for the vibrations, at 0 K", "program": "dft", "known_error": "In our tests against measurements, in r²SCAN, electronic permittivities of main-group and closed-shell compounds were typically 4% too high (65 crystals), and static ones from 20 to 40 were 16% off (20, mostly measured at room temperature)."}, "notes": ["The indices and the reflectance, at normal incidence, hold well below the gap and above the vibrations, and the polarisability is by Clausius and Mossotti's relation. A single permittivity is a mean over directions, and the single index and the reflectance follow from the mean electronic permittivity. The principal indices are listed lowest first, and the birefringence is their spread.", "Tensors have x along a and y in the plane of a and b, and a Born tensor is that of the atom at its site's listed position, with a row for each direction of the field. An element's sites are numbered in the structure's order.", "The listed frequencies are harmonic, at Γ and transverse, with each degenerate set given once. Stability away from Γ wasn't calculated.", "The values leave out spin–orbit coupling.", "The remaining notes are on the crystal's structure and ground state.", "The gap in r²SCAN+rVV10 is typically 20 to 30% too narrow, by our tests."], "values": {"static_permittivity": 20.1, "electronic_permittivity": 7.75, "ionic_permittivity": 12.3, "refractive_index": 2.78, "principal_refractive_indices": [2.552, 2.805, 2.98], "birefringence": 0.429, "reflectance_below_the_gap": 0.222, "electronic_polarisability_Å3_per_formula_unit": 36.5, "static_permittivity_tensor": [[18.3, 0, 2.0], [0, 29.5, 0], [2.0, 0, 12.4]], "electronic_permittivity_tensor": [[7.74, 0, 0.4], [0, 8.88, 0], [0.4, 0, 6.64]], "born_charges_e": [{"site": "Ba", "mean": 2.87, "tensor": [[3.27, 0, -0.59], [0, 2.65, 0], [-0.73, 0, 2.7]]}, {"site": "Mg", "mean": 1.79, "tensor": [[1.27, 0, 0.5], [0, 2.01, 0], [0.33, 0, 2.1]]}, {"site": "Sn", "mean": 3.32, "tensor": [[3.24, 0, 0.66], [0, 4.75, 0], [0.9, 0, 1.97]]}, {"site": "Te1", "mean": -3.05, "tensor": [[-3.27, 0, -0.37], [0, -3.53, 0], [-0.51, 0, -2.35]]}, {"site": "Te2", "mean": -2.75, "tensor": [[-3.01, 0, -0.01], [0, -3.37, 0], [0.11, 0, -1.85]]}, {"site": "Te3", "mean": -2.19, "tensor": [[-1.51, 0, -0.18], [0, -2.5, 0], [-0.1, 0, -2.58]]}], "infrared_active_frequencies_cm-1": [35, 42, 47, 55, 78, 80, 87, 95, 95, 112, 113, 140, 210, 216, 285], "permittivity_that_each_adds": [0.13, 0.01, 0.24, 3.89, 1.13, 1.29, 2.08, 1.35, 0.69, 0.55, 0.05, 0.2, 0.28, 0.33, 0.11], "other_optical_frequencies_cm-1": [34, 41, 51, 58, 59, 73, 74, 85, 89, 93, 94, 95, 111, 115, 133, 191, 227, 292], "highest_polar_longitudinal_frequency_cm-1": 293}, "structure": {"cell": {"a": 9.555, "b": 4.581, "c": 10.359, "beta": 103.34}, "sites": [["Ba", "2e", 0.1855, 0.25, 0.2197], ["Mg", "2e", 0.0991, 0.25, 0.6083], ["Sn", "2e", 0.6568, 0.25, 0.1266], ["Te", "2e", 0.1034, 0.25, 0.8738], ["Te", "2e", 0.5611, 0.25, 0.8348], ["Te", "2e", 0.7939, 0.25, 0.4957]], "relaxed_in": "r²SCAN+rVV10", "starting_structure": "a calculated one from the Alexandria database"}, "ground_state": {"method": "r²SCAN+rVV10", "program": "dft", "energy_above_hull_meV_per_atom": 62, "magnetic_order": "none"}, "notes_on_the_results": {"notes": ["Of the 12.3 that the ions add to the mean permittivity, 3.89 comes from the vibration at 55 cm⁻¹ (kinetic energy 70% Sn, 17% Ba and 14% Te), 2.08 from that at 87 cm⁻¹ (63% Te, 25% Ba and 12% Sn) and 1.35 from that at 95 cm⁻¹ (74% Te and 19% Ba). The lowest vibration that adds 0.1 or more is at 35 cm⁻¹ (68% Te and 13% Ba), and adds 0.13. The polar vibrations' mean frequency, weighted by what each adds and taken over inverse squares, is 71 cm⁻¹.", "The lowest optical vibration's kinetic energy is 45% Te, 29% Ba and 25% Sn, and the highest one's 91% Mg.", "The structure's symmetry forbids piezoelectricity."]}, "run_times": {"this_property": ["r²SCAN+rVV10 finite-difference Γ-point phonons with their ground state (12 atoms, 36 k-points): 2.9 min on 16 vCPUs (Intel Xeon).", "r²SCAN DFPT permittivity and Born charges with their ground state (12 atoms, 36 k-points, further k-points of its own for the field's response): 1.9 min on 16 vCPUs (Intel Xeon).", "Together these used 77 vCPU-minutes."]}}